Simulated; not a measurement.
{"property": "formation energy and charge levels of a defect in a 2D semiconductor or insulator", "host": "monolayer WSe₂ (2H)", "formula": "WSe2", "defect": "Hf on a site of W beside an adatom of H", "symbol": "Hf_W–H_ad", "series": ["Atoms on a site of W, beside an adatom of H, in monolayer WSe₂, with what is put in changing", "Monolayers with Hf on the site of a cation beside H as an adatom, with the host changing"], "method": "Plane-wave PAW DFT in our DFT code, on a free-standing monolayer that repeats only in its plane, with no symmetry and no vibrations. r²SCAN+rVV10 made 105 rough relaxations in a cell of 48 sites at one k-point, from different sites, remade bonds, random moves and net spins, and from the lowest neutral shapes among 120 relaxations in the learned potential PET-MAD and in another. r²SCAN+rVV10 relaxed the lowest few at each charge in the main cell of 108 sites at Γ, and HSE06, which has no dispersion here, relaxed the lowest few of those, and each charge's shape at the next. r²SCAN+rVV10 also tried HSE06's lowest. rev-vdW-DF2 relaxed only r²SCAN+rVV10's lowest, or failing that HSE06's. Each of these three functionals has its own lattice, which is held. Forces were brought under 0.025 eV/Å. The charges from −2 to +2 were tried. The screened hybrid is a single point on HSE06's structure. It is r²SCAN with a share of exact exchange that follows the sheet's calculated screening, from 6% at short range to 100% at long range. Spin–orbit coupling is only in the values that name it, which are single points with any moment along the normal. Each listed charge's lowest state in the main cell was tested by our DFT code's search for lower electronic states. A charged cell is corrected to a lone defect by our own form of the dielectric-slab correction (after Komsa and others, Phys. Rev. X 4, 031044), with r²SCAN+rVV10's static polarisabilities and the far atoms' potentials.", "lab_check_and_known_error": "This kind missed its lab check for levels, sites and ionisation energies, and passed it for the type of doping. The levels were measured by tunnelling in Mo and W dichalcogenides on substrates, while these sheets are free, and are themselves uncertain by 0.1 to 0.35 eV. With spin–orbit shifts added, HSE06's one-electron levels missed 21 measured depths by 0.30 eV on average (14% of the gap, against a mark of 10%), mostly by being shallower, and ordered 87% of clearly different pairs rightly. Its charge transition levels missed 12 by 0.29 eV (15%), the screened hybrid's by 0.27 (14%), and both ordered only 55% rightly. HSE06 had the measured type of doping in 24 of 26 cases, and the site, shape or spin in 10 of 14, some of them measured on thicker crystals, and two hosts' ionisation energies missed by 3% on average. Before doubtful measurements were set aside those were 25 of 29, 10 of 15 and, for three hosts, 6%. No formation energy was checked against a measurement. In r²SCAN+rVV10, and mostly in Mo and W dichalcogenides, a cell about twice as large moved formation energies and levels by 0.02 eV on average (under 1% of the mean energy or gap), though a shallow carrier's can move by 0.2. In that functional VASP repeated 49 formation energies to 0.02 eV on average (0.7% of their mean size), and 99 levels to under 0.01 eV (0.3% of the gap). In 59 cases from across this kind, a search with three times the starts found an HSE06 state that was over 0.1 eV lower (4% of a typical gap) at 10 of 195 charges, by up to 0.85 eV, though at none in a Mo or W dichalcogenide.", "definitions": "A defect counts as named while its guests stay near their sites and no other atom leaves its own by most of a bond. Other defects of the same atoms, such as swaps, weren't searched in full. Charge transition levels are thermodynamic, between the lowest shapes and spins found at each charge, and include the weakly screened energy of charging a sheet in vacuum. Of the band gaps, only the screened hybrid's and G₀W₀'s have that energy too, so a level just beyond another method's edge (a negative depth) can be inside a free sheet's gap. The screened hybrid's depths can be a few tenths of an eV too large, as its gap is mostly wider than G₀W₀'s and lacks spin–orbit coupling. A substrate or a dielectric would narrow the gap, and make donors and acceptors shallower. A carrier spreads over the cell if its mean weight on the outer half of the atoms is over 60% of that on all. A charge that is only such a carrier isn't counted, and a method that doesn't hold a charge has no value for its levels. A defect that is positive at mid-gap acts as a donor, and one that is negative as an acceptor, while a neutral one may still be a deep trap. There two charges are given where a level lies within 0.1 eV, and a neutral defect's spread carrier counts as given up. The screening length is 2π times the in-plane polarisability. One-electron levels are Kohn–Sham eigenvalues above that method's valence band, aligned by the far atoms with no charge correction. They're among the ten bands on either side of the last filled one, less those that spread over the cell. Without spin or spin–orbit coupling each holds two electrons. HSE06's solid reservoirs have r²SCAN+rVV10's cells, which are scaled to its own minimum unless they hold layers, chains or molecules. In a limit that is rich in one of the host's elements, the monolayer sets the other's, and no further compound is considered. A method in which the monolayer is unstable against its elements has no such limits. Heights count from the bent sheet, and nearest atoms are in Å from the defect's middle, with z along the normal. Moments are Hirshfeld's. A small v is a vacancy.", "notes": ["In HSE06 and r²SCAN+rVV10 neutral Hf_W–H_ad is metastable, since the same atoms are lower as another defect, which is described at the end. No barrier between them was calculated, and no other neutral value is of that form.", "At the charge +2, HSE06 didn't hold a further hole at the defect.", "In r²SCAN+rVV10 the level to the charge -2 lies well inside the conduction band, and isn't listed.", "In the screened hybrid the charge +1 is stable over less than 0.15 eV, which is within the method's error."], "host_values": {"lattice_constants_Å": {"HSE06": [3.287], "r²SCAN+rVV10": [3.299], "rev-vdW-DF2": [3.304]}, "bonds_in_HSE06_Å": {"W–Se": [2.52]}, "band_gap_eV": {"HSE06": 2.08, "screened hybrid": 2.58, "r²SCAN+rVV10": 1.7, "rev-vdW-DF2": 1.6, "r²SCAN+rVV10 with spin–orbit coupling": 1.41, "G₀W₀ from r²SCAN, on HSE06's structure": 2.35}, "valence_band_from_the_vacuum_eV": {"HSE06": -5.47, "screened hybrid": -5.77, "r²SCAN+rVV10": -5.34, "rev-vdW-DF2": -5.31, "r²SCAN+rVV10 with spin–orbit coupling": -5.09}, "static_screening_length_in_r²SCAN+rVV10_Å": 44.1, "formation_energy_eV_per_formula_unit": {"HSE06": -1.94, "r²SCAN+rVV10": -1.62, "rev-vdW-DF2": -1.48}}, "formation_energy_when_neutral_eV": {"caution": "Some of these results are doubtful; see the notes after them.", "from hcp Hf, H₂ gas and bcc W": {"HSE06": -0.31, "r²SCAN+rVV10": -0.5, "rev-vdW-DF2": -0.27}, "on the two limits": "They are lower bounds, since a guest's own compounds with the host's elements may form first, which can raise them by several eV.", "W-rich, with Hf from hcp Hf and H from H₂ gas": {"HSE06": -0.31, "r²SCAN+rVV10": -0.5, "rev-vdW-DF2": -0.27}, "Se-rich, with Hf from hcp Hf and H from H₂ gas": {"HSE06": -2.25, "r²SCAN+rVV10": -2.12, "rev-vdW-DF2": -1.75}, "notes_on_the_results": {"caution": ["At the charge 0 the same atoms were 0.9 eV lower as another defect, in HSE06, which isn't counted."]}}, "energy_to_part_it_into_its_two_neutral_defects_eV": {"HSE06": 1.55, "r²SCAN+rVV10": 1.45, "rev-vdW-DF2": 1.49}, "charge_with_the_Fermi_level_at_mid_gap": {"HSE06": "-1", "screened hybrid": "-1", "r²SCAN+rVV10": "-1", "rev-vdW-DF2": "-1"}, "charges_stable_within_the_gap": {"HSE06": [0, -1], "screened hybrid": [1, 0, -1]}, "charge_transition_levels": [{"transition": "(+1/0)", "caution": "Some of these results are doubtful; see the notes after them.", "from_the_vacuum_eV": {"HSE06": -5.68, "screened hybrid": -5.69, "r²SCAN+rVV10": -5.59, "rev-vdW-DF2": -5.55}, "above_the_valence_band_eV": {"HSE06": -0.21, "screened hybrid": 0.08, "r²SCAN+rVV10": -0.25, "rev-vdW-DF2": -0.24}, "below_the_conduction_band_eV": {"HSE06": 2.29, "screened hybrid": 2.5, "r²SCAN+rVV10": 1.95, "rev-vdW-DF2": 1.84}, "notes_on_the_results": {"caution": ["The defect overlaps its images, so this value depends on the cell's size. In r²SCAN+rVV10 it moves by -0.20 eV from Γ to the zone's boundary. At the charge +1 the same atoms were 1.0 eV lower as another defect, in r²SCAN+rVV10's rough search, which isn't counted. At the charge 0 the same atoms were 0.9 eV lower as another defect, in HSE06, which isn't counted."]}}, {"transition": "(0/-1)", "caution": "Some of these results are doubtful; see the notes after them.", "from_the_vacuum_eV": {"HSE06": -4.81, "screened hybrid": -4.82, "r²SCAN+rVV10": -4.8, "rev-vdW-DF2": -4.81, "r²SCAN+rVV10 with spin–orbit coupling": -4.66}, "above_the_valence_band_eV": {"HSE06": 0.67, "screened hybrid": 0.94, "r²SCAN+rVV10": 0.55, "rev-vdW-DF2": 0.5, "r²SCAN+rVV10 with spin–orbit coupling": 0.43}, "below_the_conduction_band_eV": {"HSE06": 1.41, "screened hybrid": 1.63, "r²SCAN+rVV10": 1.16, "rev-vdW-DF2": 1.1, "r²SCAN+rVV10 with spin–orbit coupling": 0.99}, "notes_on_the_results": {"caution": ["At the charge 0 the same atoms were 0.9 eV lower as another defect, in HSE06, which isn't counted. At the charge -1 the same atoms were 0.9 eV lower as another defect, in r²SCAN+rVV10's rough search, which isn't counted."]}}], "agreement_of_the_methods": "HSE06, r²SCAN+rVV10 and rev-vdW-DF2 agree on the sign of the formation energy from the elements, and span 0.23 eV, or 46% of the largest. HSE06, screened hybrid, r²SCAN+rVV10 and rev-vdW-DF2 agree on its charge at mid-gap. From the vacuum, the 4 functionals' (+1/0) levels span 0.14 eV, or 7% of HSE06's gap. From the vacuum, the 4 functionals' (0/-1) levels span 0.02 eV, or 1% of HSE06's gap.", "states": [{"charge": 1, "method": "HSE06", "net_spin_μB": 0, "structure": "One Hf lies 0.07 Å sideways from a site of W, with 1 H at 2.03 Å, 6 Se at 2.57, 2.63 (×2), 2.66 (×2) and 2.74 Å and 6 W at 3.25 (×2), 3.34 (×2) and 3.47 (×2) Å. One H lies 1.97 Å along the normal and 0.56 Å sideways from a site of W, with 1 Se at 1.59 Å and 1 Hf at 2.03 Å. The Hf and the H are 2.03 Å apart.", "Bader_charges_e": ["Hf +1.83", "H -0.10"], "one_electron_levels_in_the_gap_eV": {"HSE06": ["0.31: empty, 61% on W, 32% on Se, 6% on Hf"]}, "charge_correction_eV": 0.7, "nearest_atoms": ["Hf -0.21 0.12 0.03", "H 0.21 -0.12 2.00", "Se 1.58 -0.91 1.83", "Se -2.04 -0.85 1.70", "Se -0.28 2.19 1.70", "Se 1.45 -0.84 -1.68", "Se -0.28 2.15 -1.65", "Se -2.00 -0.84 -1.65", "W 1.36 -2.73 0.04", "W 3.04 0.18 0.04", "W 1.42 3.05 0.03", "W -1.93 -2.75 0.03", "W -1.92 3.14 0.01", "W -3.68 0.09 0.01", "Se -0.29 -3.68 1.70", "Se 3.04 2.09 1.70"]}, {"charge": 0, "method": "HSE06", "net_spin_μB": 1, "structure": "One Hf lies 0.05 Å sideways from a site of W, with 1 H at 2.04 Å, 6 Se at 2.58, 2.62 (×2), 2.65 (×2) and 2.77 Å and 6 W at 3.29 (×2), 3.34 (×2) and 3.42 (×2) Å. One H lies 1.96 Å along the normal and 0.56 Å sideways from a site of W, with 1 Se at 1.59 Å and 1 Hf at 2.04 Å. The Hf and the H are 2.04 Å apart.", "largest_moments_μB": ["W 0.28", "W 0.28", "Hf 0.09"], "Bader_charges_e": ["Hf +1.83", "H -0.09"], "one_electron_levels_in_the_gap_eV": {"HSE06": ["0.58: down, empty, 58% on W, 32% on Se, 8% on Hf"], "r²SCAN+rVV10 with spin–orbit coupling": ["0.15: empty"]}, "nearest_atoms": ["Hf -0.22 0.13 0.01", "H 0.22 -0.13 1.98", "Se 1.59 -0.92 1.82", "Se -0.27 2.17 1.70", "Se -2.02 -0.86 1.70", "Se 1.47 -0.85 -1.67", "Se -0.26 2.14 -1.67", "Se -1.99 -0.85 -1.67", "W 1.39 -2.74 0.04", "W 3.06 0.17 0.04", "W 1.42 3.04 0.02", "W -1.92 -2.75 0.02", "W -1.91 3.10 0.00", "W -3.64 0.10 0.00", "Se 3.05 2.08 1.69", "Se -0.28 -3.68 1.69"], "next_states_found": [{"higher_by_eV": {"HSE06": 0.25}, "net_spin_μB": 1, "structure": "One Hf lies 0.14 Å sideways from a site of W, with 6 Se at 2.58 (×2), 2.62 (×3) and 2.64 Å and 6 W at 3.20, 3.26, 3.28, 3.43, 3.48 and 3.57 Å. One H lies 1.31 Å beyond the sheet's outer plane of atoms, leaning from its nearest atom, with 1 Se at 1.47 Å. The Hf and the H are 3.90 Å apart."}]}, {"charge": -1, "method": "HSE06", "net_spin_μB": 0, "structure": "One Hf lies on a site of W, with 1 H at 2.01 Å, 6 Se at 2.61 (×3), 2.64 (×2) and 2.77 Å and 6 W at 3.33 Å. One H lies 1.92 Å along the normal and 0.51 Å sideways from a site of W, with 1 Se at 1.62 Å and 1 Hf at 2.01 Å. The Hf and the H are 2.00 Å apart.", "Bader_charges_e": ["Hf +1.81", "H -0.08"], "one_electron_levels_in_the_gap_eV": {"HSE06": ["0.16 (×2): filled, 66% on W, 29% on Se"], "r²SCAN+rVV10 with spin–orbit coupling": []}, "charge_correction_eV": 0.75, "nearest_atoms": ["Hf 0.00 -0.25 0.00", "H 0.00 0.25 1.94", "Se 0.00 1.86 1.79", "Se -1.74 -1.26 1.71", "Se 1.75 -1.26 1.71", "Se 0.00 1.74 -1.67", "Se 1.73 -1.24 -1.69", "Se -1.72 -1.24 -1.69", "W 1.67 -3.13 0.00", "W -1.67 -3.13 0.00", "W 3.34 -0.25 0.02", "W 1.68 2.63 0.03", "W -3.33 -0.25 0.02", "W -1.67 2.63 0.03", "Se -3.31 1.65 1.68", "Se 3.32 1.65 1.68"]}], "lowest_neutral_shapes_of_the_search": [{"method": "r²SCAN+rVV10, roughly, in the small cell", "above_the_lowest_eV": 0.0, "net_spin_μB": 1, "structure": "One Hf lies 0.05 Å sideways from a site of W, with 1 H at 2.02 Å, 6 Se at 2.58, 2.62 (×2), 2.66 (×2) and 2.76 Å and 6 W at 3.28 (×2), 3.34 (×2), 3.41 and 3.43 Å. One H lies 1.94 Å along the normal and 0.54 Å sideways from a site of W, with 1 Se at 1.60 Å and 1 Hf at 2.02 Å. The Hf and the H are 2.02 Å apart."}, {"method": "r²SCAN+rVV10, roughly, in the small cell", "above_the_lowest_eV": 0.21, "net_spin_μB": 1, "structure": "One Hf lies 0.13 Å sideways from a site of W, with 6 Se at 2.58 (×2), 2.62 (×3) and 2.64 Å and 6 W at 3.20, 3.26, 3.29, 3.41, 3.49 and 3.57 Å. One H lies 1.31 Å beyond the sheet's outer plane of atoms, leaning from its nearest atom, with 1 Se at 1.48 Å. The Hf and the H are 3.92 Å apart."}, {"method": "r²SCAN+rVV10, roughly, in the small cell", "above_the_lowest_eV": 0.29, "net_spin_μB": 1, "structure": "One Hf lies on a site of W, with 6 Se at 2.58, 2.60, 2.63 (×3) and 2.64 Å and 6 W at 3.29, 3.31, 3.34 (×2) and 3.41 (×2) Å. One H lies 0.14 Å beyond the sheet's outer plane of atoms, bridging two atoms, with 1 Se at 1.66 Å and 1 W at 1.83 Å. The Hf and the H are 3.53 Å apart."}], "the_same_neutral_atoms_as_another_defect": {"lower_by_eV": {"HSE06": 0.92, "r²SCAN+rVV10": 0.97}, "method": "HSE06", "net_spin_μB": 1, "structure": "One Hf lies 0.05 Å sideways from a site of W, with 1 H at 2.04 Å, 6 Se at 2.62 (×4) and 2.66 (×2) Å and 6 W at 3.28, 3.30, 3.33, 3.38 (×2) and 3.43 Å. One H lies in the sheet's middle plane, in a hollow, with 2 W at 1.88 Å and 1 Hf at 2.04 Å. The Hf and the H are 2.04 Å apart."}, "run_times": ["r²SCAN+rVV10 single point in our DFT code (48 atoms): 18 s on 4 vCPUs (AMD EPYC).", "r²SCAN+rVV10 rough relaxations of the search, up to eight in turn, in our DFT code, 15 runs (49 atoms): 157 to 3,827 s each on 4 vCPUs (AMD EPYC, Intel Xeon).", "relaxations with a learned potential, and not DFT (49 atoms): 9 s on one shared H100.", "relaxations with the learned potential PET-MAD, and not DFT (49 atoms): 68 s on 16 vCPUs (Intel Xeon).", "r²SCAN+rVV10 single point in our DFT code, 5 runs (108 to 109 atoms): 47 to 174 s each on 16 vCPUs (AMD EPYC, Intel Xeon).", "r²SCAN+rVV10 relaxation in our DFT code, 18 runs (109 atoms): 105 to 753 s each on 16 vCPUs (AMD EPYC, AMD EPYC 9755, Intel Xeon).", "HSE06 single point in our DFT code (108 atoms): 17 s on one H200.", "HSE06 relaxation in our DFT code, 5 runs (109 atoms): 16 to 44 s each on one H100.", "HSE06 relaxation in our DFT code, 2 runs (109 atoms): 483 to 902 s each on 16 vCPUs (AMD EPYC, Intel Xeon 6975P-C).", "r²SCAN+rVV10 search for a lower electronic state in our DFT code, 4 runs (109 atoms): 469 to 2,050 s each on 16 vCPUs (AMD EPYC, Intel Xeon).", "HSE06 search for a lower electronic state in our DFT code, 4 runs (109 atoms): 56 to 124 s each on one H100.", "screened hybrid single point in our DFT code (108 atoms): 36 s on one H200.", "screened hybrid single point with a search for a lower electronic state in our DFT code, 3 runs (109 atoms): 55 to 168 s each on one H100.", "rev-vdW-DF2 single point in our DFT code (108 atoms): 42 s on 16 vCPUs (AMD EPYC).", "rev-vdW-DF2 relaxation with a search for a lower electronic state in our DFT code, 3 runs (109 atoms): 204 to 642 s each on 16 vCPUs (Intel Xeon).", "r²SCAN+rVV10 spin–orbit single point in our DFT code (108 atoms): 15 s on one H200.", "r²SCAN+rVV10 spin–orbit single point with a search for a lower electronic state in our DFT code, 3 runs (109 atoms): 23 to 68 s each on one H100."]}